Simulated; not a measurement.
{"formula": "Na4CdU3N8", "space_group": "R-3m", "property": "point defect", "of": {"defect": "Mg on Na's site", "site": ["Na", "3a", 0, 0, 0]}, "method": {"name": "HSE06 supercell at one k-point, with the atoms held where r²SCAN left them after a search in PBEsol, and corrected for its size", "program": "VASP 6.6.1, with our DFT code for the band gap and the permittivities, and pydefect 0.10.1 for the correction"}, "notes": ["Only the nearest neighbours are listed, so longer bonds may be left out.", "The remaining notes are on the crystal's structure and ground state.", "One of its competing phases is an azide, and r²SCAN makes azides too stable beside N₂. So an azide can seem stable though the real one would release energy by giving off N₂.", "In our tests against measurement, r²SCAN bound U₂N₃ too strongly, by 0.12 to 0.15 eV per atom, though it had UN's formation energy right.", "With spin–orbit coupling a gap in r²SCAN is usually too narrow, so it needn't be nearer the real one than the gap without."], "caution": "Some of these results are doubtful; see the notes after them.", "structure": {"cell": {"a": 6.901, "c": 16.82}, "sites": [["Na", "3a", 0, 0, 0], ["Na", "9e", 0.5, 0, 0], ["Cd", "3b", 0, 0, 0.5], ["U", "9d", 0.5, 0, 0.5], ["N", "6c", 0, 0, 0.23], ["N", "18h", 0.1482, 0.8518, 0.1037]], "relaxed_in": "r²SCAN", "starting_structure": "a calculated one from the Alexandria database"}, "values": {"host_band_gap_eV": 2.27, "stable_charges": [1, 0], "further_charges_may_be_stable": true, "transition_levels": [{"charges": "+1/0", "above_valence_band_eV": 1.31, "below_conduction_band_eV": 0.96}]}, "ground_state": {"method": "r²SCAN", "program": "our DFT code", "energy_above_hull_meV_per_atom": 27, "magnetic_order": "none"}, "notes_on_the_results": {"notes": ["Charges from +1 to −1 were calculated, in a supercell of 64 atoms whose images lie 9.7 Å apart. There, at one mean-value k-point, away from Γ, VASP relaxed ten defect structures with PBEsol, and then, with r²SCAN, the best at each charge that the defect held. A relaxation stops, often at its first step in the second functional, once it is predicted to gain under 4 meV more in the first or 8 meV in the second, and that gain is counted. One that runs out of steps may have up to 50 meV left. The size correction (after Kumagai and Oba) uses a static permittivity of 9 to 30 by axis. Of two sites it is on the one that is lowest at a charge of +1, by 1.36 eV in PBEsol. Its other charges were started only there, and on another site its levels may differ.", "VASP then ran HSE06 on two of the defect's structures and on the perfect cell, with the atoms held. Those are the states that were stable in r²SCAN or might become so, and the hybrid hasn't tested any other charge. The valence-band top is the perfect cell's highest level, moved by r²SCAN's step from its k-point to the true top, and the gap of 2.3 eV is HSE06's by our DFT code. These values leave out spin–orbit coupling, which narrows the ground state's gap by 0.21 eV.", "As the Fermi level rises through the gap, the defect's charge goes from +1 to 0. (+1/0) lies 1.31 eV above the valence-band top and 0.96 eV below the conduction-band bottom. No negative state was found to be stable in the gap (but no starting structure put a second electron into the first one's distortion).", "Counting from the valence-band top, the study from r²SCAN's energies, in the same gap, has (+1/0) at 1.92 eV. That study's energy at a charge of 0 isn't plain r²SCAN's, whose self-interaction tends to spread a carrier. The trapped electron's energy is taken from its orbital, as calculated in the same structure without that carrier.", "At a charge of +1, it has 6 N at 2.32 Å, where Na had 6 N at 2.49 Å. At a charge of 0, with one unpaired electron and 89% of the atoms' spin on one U, it has 6 N at 2.31 to 2.34 Å, where Na had 6 N at 2.49 Å.", "With self-interaction taken out, the study in r²SCAN traps an electron 0.35 eV from the conduction-band bottom, at a charge of 0. Methods can differ by half an eV or more on such a carrier, even on one structure.", "Much of the conduction-band bottom lies on U, whose 5f levels r²SCAN misplaces, so the defect's levels are less sure than usual. At a charge of −1 the extra electrons spread widely from each of the search's usual starting structures that settled in PBEsol, whose conduction band lies too low. A DX centre isn't ruled out.", "The remaining notes are on the crystal's structure and ground state.", "At its size, the gap in r²SCAN is typically 20 to 40% too narrow, by our tests, and can be under half the real one."], "on_the_method": {"known_error": "Twenty donors' levels were 0.13 eV from measured ones on average, but the eight deeper than 0.1 eV were 0.3 off and the worst 1.2."}}, "run_times": {"this_property": ["Our DFT code, r²SCAN single point (16 atoms, 50 k-points): 9 s on 4 vCPUs (Intel Xeon).", "Our DFT code, HSE06 single point (16 atoms, 4×4×4 k-mesh): 36 s on 16 vCPUs (Intel Xeon).", "Our DFT code, r²SCAN single point with band energies (16 atoms, 108 k-points, bands at 4 k-points): 18 s on 4 vCPUs (Intel Xeon).", "Our DFT code, r²SCAN DFPT Γ-point phonons, permittivity and Born charges with their ground state (16 atoms, 98 k-points, 256-point k-mesh for the field's response in a reduced basis): 19 min on 16 vCPUs (Intel Xeon).", "pydefect, finite-size charge corrections, 14 runs: 2 to 4 s each on 4 vCPUs, summing to 33 s.", "Its runs, timed or not, include those on the perfect crystal, and the semilocal search for the defect's structures."]}}